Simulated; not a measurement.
{"formula": "BaZn2Si2", "space_group": "I4/mmm", "property": "surface energy and work function", "of": {"face": "(0 0 1)", "termination": "half a plane of Ba, with Si at 1.22 Å beneath it as cut"}, "method": {"name": "r²SCAN on a slab", "program": "dft", "known_error": "In our r²SCAN tests, work functions were 0.2 eV too low on average and up to 0.7 (37 faces of 16 crystals), and five elements' mean surface energies within 21% of measurement; compounds' are untested."}, "notes": ["The surface stress is rough: in our test on one face of a metal, it went from 0.8 to 1.9 N/m with the mesh and the thickness.", "The cut leaves half of one plane on each side, and a face that ends in a whole plane can have very different values.", "The cut breaks 19.8 Ba–Si (3.40 Å), 19.8 Ba–Zn (3.38 Å) and 5.0 Si–Si (2.44 Å) bonds per nm², for the two new faces together.", "The slab is bare and stoichiometric. A learned potential (PET-OMat) chose its cut and starting positions, from which r²SCAN relaxed it. A reconstruction may have been missed, and no other thickness was tried."], "caution": "The crystal's structure or ground state is in some doubt; see the notes after the results.", "structure": {"cell": {"a": 4.492, "c": 10.128}, "sites": [["Ba", "2a", 0, 0, 0], ["Zn", "4d", 0, 0.5, 0.25], ["Si", "4e", 0, 0, 0.3794]], "relaxed_in": "r²SCAN", "starting_structure": "a calculated one from the Materials Project", "slab": {"atoms": 30, "thickness_A": 15.2, "surface_cell": {"a": 6.35, "b": 6.35, "gamma": 90.0}}}, "values": {"surface_energy_J_per_m2": 0.99, "work_function_eV": 2.28, "tensile_surface_stress_averaged_over_directions_N_per_m": 2.0, "outer_atoms_move_out_from_slab_middle_A": {"Ba": -0.03}}, "ground_state": {"method": "r²SCAN", "program": "dft", "energy_above_hull_meV_per_atom": 0, "magnetic_order": "none"}, "notes_on_the_results": {"notes": ["The remaining notes are on the crystal's structure and ground state.", "Learned potentials relaxed some other structures of this formula and put them higher, and DFT didn't calculate them, so one may still be lower."]}, "run_times": {"this_property": ["The learned potential PET-OMat, first guess at the structure, which DFT may not use (5 atoms): 11 s on 4 vCPUs (AMD EPYC).", "The learned potential PET-OMat, screening and relaxations of candidate slabs, 3 runs (at most 112 atoms): from 31 s (1 face) to 2.0 min (12 faces) on 16 vCPUs (Intel Xeon), summing to 3.1 min.", "r²SCAN relaxation in a fixed cell, 3 runs (cell with vacuum, 5 steps): from 25 s (30 atoms, 36 k-points) to 41 s (40 atoms, 35 k-points) on 16 vCPUs (AMD EPYC), summing to 99 s.", "r²SCAN single point, 5 runs: from 21 s (10 atoms, 1,120 k-points) to 1.8 min (30 atoms, 91 k-points, cell with vacuum) on 16 vCPUs, summing to 3.8 min.", "r²SCAN single point (5 atoms, 2,275 k-points): 2.5 min on 4 vCPUs (Intel Xeon).", "Together these used 2.5 vCPU-hours.", "These runs were for 3 cuts of its faces together."]}}